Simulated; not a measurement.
{"material": "amorphous SiO₂/largely crystalline HfO₂ with an oxide layer of 75% Y and 25% Rb", "family": "dipole layers between amorphous silica and largely crystalline hafnia", "design": {"dopant": "Y", "codopant": "Rb", "share": 25}, "added_cations_1e14_per_cm2": {"Rb": 1.81, "Y": 5.44}, "method": "Learned potentials made this structure. NEP89 quenched the two films, and PET-MAD relaxed them, and then, with every mass set to 25 u, melted the middle of the stack at 5000 K, held it at 3200 K for 4.5 ps, cooled it to 1400 K in 9 ps and then to 100 K, and relaxed it. r²SCAN at 500 eV (PAW, Γ point, dipole correction) then relaxed it for up to 12 steps, towards 0.12 eV/Å. Atoms tagged 0 stayed where the potentials put them, and those tagged 2 moved as one body. The undoped stacks' and crystalline oxides' values were calculated beforehand in the DFT code, with the same PAW files. A threshold shift is the vacuum step of a blank, which is the same stack with a layer of HfO₂, less this stack's.", "check_against_measurements": "This method missed its check: for six elements, differences between mean shifts were 0.32 V off, where 0.25 was allowed and predicting no change gives 0.44. That supports a large change's direction, and not its size. The other quantities are unchecked. No measured shift was compared for Rb. Measured with Y alone, in other stacks: −0.14 V for 0.1 nm of its oxide, and −0.22 V for 0.7 nm (Zheng et al., IEEE Transactions on Electron Devices, 2022).", "limits": "There is no silicon channel, gate metal or fixed charge, and the layer was put at the interface by hand. The potentials have no explicit long-range electrostatics. PET-MAD's energies favour large dipoles more than r²SCAN's do, so it probably exaggerates differences between layers. The slab's free faces can set its gap. The melt's height is fixed by an assumed volume for each oxide, which the added thickness mostly repeats.", "note": "This is one small glass. Its step scatters from glass to glass by 0.6 to 1.2 V, depending on the layer, so only the mean of many is a prediction. A state's shares are as the DFT code divides it among the atoms, and another division would give other shares.", "zero_of_the_shifts": "The blank only adds HfO₂ to HfO₂, which should shift nothing, yet its vacuum step lies 0.26 ± 0.05 V from that of the stack with no layer, for an unknown cause. So the zero of these shifts is unsure by about that much, and those from the blank were mostly more negative than the measured ones.", "threshold_shift_of_all_cells_V": {"mean": -1.014, "standard_error": 0.09, "cells": 125, "mean_from_the_stack_with_no_layer": -0.749}, "r2SCAN": {"vacuum_step_hafnia_less_silica_eV": -1.117, "slab_gap_eV": 4.232, "highest_filled_state_shares": {"O": 0.95, "Si": 0.01, "Hf": 0.02, "Y": 0.03, "Rb": 0.0}, "lowest_empty_state_shares": {"O": 0.42, "Si": 0.0, "Hf": 0.5, "Y": 0.07, "Rb": 0.0}, "threshold_shift_V": -0.467, "largest_force_left_eV_per_angstrom": 0.11, "dopants": {"Rb": {"effective_coordination_number": 8.0, "oxygen_bond_angstrom": 2.947, "share_of_its_oxygens_on_Si": 0.67, "share_of_its_oxygens_on_Hf": 0.44}, "Y": {"effective_coordination_number": 5.43, "oxygen_bond_angstrom": 2.279, "share_of_its_oxygens_on_Si": 0.26, "share_of_its_oxygens_on_Hf": 0.78}}, "Si_O_Si_bridges": 44, "oxygens_on_one_Si": 8, "O_O_bonds": 0}, "structure_from_the_learned_potentials": {"cell_angstrom": [10.5, 10.5, 29.0], "elements": "O O Si O O O O Si O O O Si O O O Si O Si Si O O O O O O O Si O Si Si O O O Si O O Si O Si O Si O O O O Si O O Si O Si O O O O Si O O Si O O Si Si O O Si Si O Si Si O O O Hf O Hf O Hf Hf Hf Hf Hf O O O O O Hf O O O O O O O Hf O Hf O Hf O Hf O O Hf O Hf O Hf O O O Hf O O O O Hf O O O O O Hf O Hf Hf O O O Hf O Hf O O O O Hf O Hf O O O O O Y O Y O Rb Rb Y O Y O O O O Y O Y O", "tags": "011101100111100111110100110110010101000001100110000011000111101100001101111222121222221211121211222122211122121111222122121211211211111122222121111111111111111111", "positions_angstrom": [[8.967, 6.445, 8.14], [9.966, 4.004, 12.359], [3.176, 8.506, 13.17], [4.915, 6.725, 9.789], [9.405, 0.626, 8.026], [2.133, 9.427, 12.222], [9.132, 4.949, 10.191], [9.169, 3.607, 6.271], [5.308, 5.463, 5.312], [7.307, 4.166, 11.838], [7.786, 9.011, 12.209], [7.557, 7.485, 11.742], [3.562, 7.304, 12.118], [7.286, 8.563, 7.903], [1.901, 3.538, 7.553], [1.082, 3.688, 12.078], [8.478, 0.322, 10.464], [2.005, 4.307, 9.014], [9.699, 10.412, 9.48], [2.774, 9.465, 9.616], [4.008, 9.13, 7.392], [3.596, 4.682, 9.087], [6.119, 5.39, 7.745], [0.86, 5.498, 8.813], [3.239, 0.993, 11.101], [8.367, 7.172, 17.12], [3.455, 10.267, 8.388], [1.866, 3.195, 15.467], [2.141, 10.298, 10.853], [6.698, 5.622, 6.193], [3.082, 10.198, 5.23], [0.603, 0.197, 10.351], [2.336, 0.606, 7.564], [7.379, 0.042, 11.661], [7.866, 4.524, 5.846], [1.229, 2.271, 12.963], [9.377, 0.523, 6.399], [7.292, 7.122, 5.837], [1.704, 3.716, 5.95], [3.676, 7.601, 5.097], [1.979, 0.696, 5.969], [4.388, 9.236, 13.911], [6.088, 7.053, 12.198], [3.804, 6.419, 7.277], [4.608, 0.813, 8.911], [5.736, 3.714, 12.053], [5.856, 0.021, 11.074], [8.884, 2.026, 5.946], [8.414, 7.812, 8.814], [9.402, 3.874, 7.856], [4.685, 5.792, 8.468], [0.396, 0.261, 5.821], [1.512, 3.58, 10.451], [5.634, 3.345, 13.59], [2.661, 4.949, 5.387], [9.754, 5.168, 8.761], [0.123, 4.007, 5.588], [1.901, 4.825, 12.819], [1.297, 1.942, 14.581], [4.725, 4.936, 11.713], [7.65, 7.403, 10.155], [7.172, 8.71, 6.269], [8.749, 4.854, 11.726], [5.366, 2.569, 10.938], [8.358, 9.813, 5.9], [4.127, 9.036, 5.776], [3.829, 6.07, 5.694], [2.122, 2.226, 5.393], [4.772, 6.51, 11.408], [4.782, 1.127, 10.525], [5.762, 9.239, 5.604], [9.65, 8.806, 9.184], [0.358, 4.532, 20.341], [7.36, 3.039, 18.344], [10.281, 1.692, 15.263], [3.819, 9.456, 22.368], [0.317, 5.575, 23.848], [2.066, 1.62, 23.472], [9.428, 0.164, 16.549], [7.314, 4.212, 22.378], [5.503, 5.391, 19.728], [2.067, 6.872, 23.476], [9.057, 5.623, 21.897], [7.319, 8.02, 23.903], [9.055, 0.372, 21.885], [0.317, 8.018, 23.899], [3.827, 9.948, 20.138], [0.316, 4.209, 22.374], [4.068, 6.725, 19.087], [10.339, 6.874, 19.038], [7.334, 9.568, 20.229], [5.57, 8.342, 22.088], [5.765, 4.493, 17.991], [2.066, 5.622, 21.893], [6.025, 9.931, 18.033], [10.282, 7.196, 16.981], [7.314, 2.767, 23.901], [7.316, 9.458, 22.369], [9.063, 3.096, 22.085], [8.941, 5.641, 19.801], [9.066, 8.342, 22.085], [0.315, 9.457, 22.37], [7.311, 0.325, 23.843], [0.565, 1.63, 19.924], [7.261, 8.351, 18.318], [0.341, 9.592, 20.273], [9.062, 1.622, 23.471], [5.565, 3.096, 22.087], [1.964, 0.09, 19.503], [5.568, 5.624, 21.895], [2.913, 1.789, 18.725], [10.393, 8.903, 15.824], [1.938, 9.398, 15.995], [8.95, 9.566, 18.195], [3.818, 0.322, 23.842], [2.068, 3.093, 22.082], [0.317, 2.766, 23.894], [9.223, 0.446, 19.739], [5.564, 0.373, 21.883], [3.817, 8.017, 23.899], [7.251, 4.284, 20.234], [2.067, 8.343, 22.084], [7.134, 6.759, 19.594], [5.568, 6.871, 23.481], [3.698, 9.128, 16.769], [4.026, 7.122, 17.137], [5.564, 1.618, 23.472], [3.842, 5.479, 16.038], [3.688, 4.289, 20.248], [0.308, 0.325, 23.841], [5.733, 0.441, 19.69], [2.013, 0.512, 14.833], [1.898, 3.145, 19.75], [9.279, 1.648, 17.938], [5.888, 7.716, 16.819], [7.717, 0.047, 15.648], [7.313, 5.576, 23.859], [9.065, 6.873, 23.481], [3.813, 2.765, 23.901], [3.817, 4.209, 22.375], [2.064, 0.37, 21.889], [1.742, 4.306, 18.171], [3.816, 5.575, 23.85], [5.129, 1.564, 15.809], [8.992, 4.394, 18.329], [6.974, 2.07, 14.691], [7.596, 1.032, 12.868], [4.102, 2.991, 17.078], [1.206, 10.334, 17.625], [10.114, 9.953, 13.162], [6.891, 5.747, 15.147], [5.487, 9.886, 15.784], [7.873, 3.19, 16.331], [10.242, 3.525, 16.76], [7.559, 1.595, 19.848], [0.076, 5.572, 15.872], [5.527, 2.067, 18.53], [1.893, 7.361, 17.301], [1.867, 6.192, 19.536], [8.612, 6.385, 12.368], [2.053, 5.511, 14.797], [2.22, 7.879, 14.386]]}, "structure_after_r2SCAN": {"cell_angstrom": [10.5, 10.5, 29.0], "elements": "O O Si O O O O Si O O O Si O O O Si O Si Si O O O O O O O Si O Si Si O O O Si O O Si O Si O Si O O O O Si O O Si O Si O O O O Si O O Si O O Si Si O O Si Si O Si Si O O O Hf O Hf O Hf Hf Hf Hf Hf O O O O O Hf O O O O O O O Hf O Hf O Hf O Hf O O Hf O Hf O Hf O O O Hf O O O O Hf O O O O O Hf O Hf Hf O O O Hf O Hf O O O O Hf O Hf O O O O O Y O Y O Rb Rb Y O Y O O O O Y O Y O", "tags": "011101100111100111110100110110010101000001100110000011000111101100001101111222121222221211121211222122211122121111222122121211211211111122222121111111111111111111", "positions_angstrom": [[8.967, 6.445, 8.14], [9.97, 4.014, 12.333], [3.084, 8.436, 13.042], [4.925, 6.771, 9.738], [9.405, 0.626, 8.026], [2.05, 9.378, 12.133], [9.11, 4.948, 10.18], [9.169, 3.607, 6.271], [5.308, 5.463, 5.312], [7.304, 4.125, 11.831], [7.723, 9.003, 12.228], [7.525, 7.478, 11.744], [3.493, 7.248, 11.998], [7.286, 8.563, 7.903], [1.901, 3.538, 7.553], [1.066, 3.636, 11.993], [8.43, 0.233, 10.41], [1.998, 4.305, 8.998], [9.688, 10.389, 9.453], [2.754, 9.461, 9.593], [4.008, 9.13, 7.392], [3.584, 4.696, 9.081], [6.119, 5.39, 7.745], [0.86, 5.498, 8.813], [3.218, 0.974, 11.089], [8.202, 7.101, 16.952], [3.455, 10.267, 8.388], [1.758, 3.131, 15.32], [2.107, 10.3, 10.813], [6.698, 5.622, 6.193], [3.082, 10.198, 5.23], [0.578, 0.213, 10.31], [2.336, 0.606, 7.564], [7.331, 0.011, 11.612], [7.866, 4.524, 5.846], [1.17, 2.195, 12.822], [9.377, 0.523, 6.399], [7.292, 7.122, 5.837], [1.704, 3.716, 5.95], [3.676, 7.601, 5.097], [1.979, 0.696, 5.969], [4.298, 9.176, 13.754], [6.046, 7.046, 12.173], [3.804, 6.419, 7.277], [4.608, 0.813, 8.911], [5.712, 3.703, 11.978], [5.8, -0.03, 11.063], [8.884, 2.026, 5.946], [8.414, 7.812, 8.814], [9.402, 3.874, 7.856], [4.685, 5.792, 8.468], [0.396, 0.261, 5.821], [1.474, 3.519, 10.374], [5.515, 3.363, 13.506], [2.661, 4.949, 5.387], [9.754, 5.168, 8.761], [0.123, 4.007, 5.588], [1.947, 4.743, 12.701], [1.213, 1.874, 14.438], [4.75, 4.93, 11.565], [7.652, 7.42, 10.16], [7.172, 8.71, 6.269], [8.734, 4.839, 11.714], [5.371, 2.54, 10.883], [8.358, 9.813, 5.9], [4.127, 9.036, 5.776], [3.829, 6.07, 5.694], [2.122, 2.226, 5.393], [4.756, 6.509, 11.339], [4.759, 1.105, 10.516], [5.762, 9.239, 5.604], [9.673, 8.785, 9.153], [0.178, 4.532, 20.089], [7.192, 3.025, 18.141], [10.184, 1.617, 15.072], [3.638, 9.472, 22.118], [0.136, 5.59, 23.598], [1.885, 1.635, 23.221], [9.275, 0.101, 16.334], [7.133, 4.228, 22.128], [5.343, 5.381, 19.49], [1.886, 6.887, 23.226], [8.876, 5.638, 21.646], [7.138, 8.035, 23.653], [8.874, 0.387, 21.635], [0.136, 8.033, 23.648], [3.649, 9.946, 19.901], [0.135, 4.224, 22.123], [3.914, 6.713, 18.839], [10.199, 6.847, 18.791], [7.157, 9.567, 19.989], [5.388, 8.357, 21.837], [5.621, 4.484, 17.759], [1.884, 5.637, 21.642], [5.871, 9.935, 17.808], [10.105, 7.135, 16.736], [7.133, 2.782, 23.65], [7.135, 9.473, 22.118], [8.882, 3.111, 21.834], [8.787, 5.632, 19.55], [8.885, 8.357, 21.834], [0.134, 9.472, 22.119], [7.13, 0.34, 23.592], [0.383, 1.628, 19.684], [7.091, 8.33, 18.1], [0.16, 9.593, 20.027], [8.881, 1.637, 23.22], [5.384, 3.111, 21.836], [1.789, 0.088, 19.276], [5.387, 5.639, 21.644], [2.722, 1.775, 18.492], [10.236, 8.842, 15.594], [1.784, 9.32, 15.816], [8.783, 9.523, 17.971], [3.637, 0.338, 23.591], [1.887, 3.108, 21.831], [0.136, 2.781, 23.643], [9.054, 0.431, 19.494], [5.383, 0.388, 21.632], [3.636, 8.032, 23.648], [7.086, 4.281, 19.993], [1.886, 8.358, 21.834], [6.962, 6.749, 19.373], [5.387, 6.886, 23.231], [3.537, 9.097, 16.596], [3.886, 7.092, 16.901], [5.383, 1.633, 23.221], [3.721, 5.418, 15.848], [3.509, 4.297, 19.992], [0.127, 0.34, 23.591], [5.556, 0.441, 19.453], [1.93, 0.444, 14.672], [1.72, 3.142, 19.51], [9.125, 1.596, 17.7], [5.736, 7.709, 16.6], [7.561, -0.001, 15.455], [7.132, 5.591, 23.608], [8.884, 6.888, 23.23], [3.632, 2.78, 23.65], [3.636, 4.224, 22.125], [1.882, 0.385, 21.638], [1.581, 4.291, 17.923], [3.635, 5.59, 23.6], [4.982, 1.543, 15.628], [8.84, 4.349, 18.114], [6.834, 2.029, 14.547], [7.583, 1.077, 12.74], [3.934, 2.996, 16.854], [1.021, 10.268, 17.416], [10.071, 9.979, 12.995], [6.743, 5.693, 15.001], [5.328, 9.878, 15.606], [7.747, 3.164, 16.125], [10.058, 3.474, 16.539], [7.388, 1.586, 19.608], [-0.117, 5.51, 15.64], [5.341, 2.076, 18.329], [1.736, 7.287, 17.027], [1.719, 6.169, 19.291], [8.572, 6.367, 12.362], [1.91, 5.45, 14.675], [2.128, 7.795, 14.234]]}, "run_times": ["melt and quench of 2 cells with the learned potential PET-MAD, 64 runs (162 atoms): 2,376 to 4,956 s each on 4 vCPUs (AMD EPYC, Intel Xeon).", "r²SCAN relaxation, 126 runs (162 atoms): 130 to 880 s each on 16 vCPUs (AMD EPYC, Intel Xeon).", "HSE06 single point, 4 runs (162 atoms): 788 to 1,684 s each on 16 vCPUs (Intel Xeon)."]}